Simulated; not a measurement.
{"formula": "Zr3O", "space_group": "R32", "property": "lattice thermal conductivity", "of": {"temperature_K": 600}, "method": {"name": "the phonons' Boltzmann equation with three-phonon, four-phonon and isotope scattering but none by electrons, and wave-like tunnelling between branches, on forces from r²SCAN", "program": "The DFT code, phono3py 4.13 and FourPhonon 1.3, with our own scripts for the force constants", "known_error": "In our test on six metals, against the lattice's part in published calculations that have the electrons' scattering, three came within 15% and three were about 2 to 4 times too high, and four carbides and nitrides that we checked for their high values were 4 to 9 times too high."}, "notes": ["The conductivity is a mean over directions, for the perfect lattice as it is at 0 K, whether or not that survives to this temperature.", "The force constants were fitted to the forces in 86 randomly displaced supercells, without the long-range forces of Born charges, which need a gap.", "In r²SCAN the crystal has no gap, or one of under 0.1 eV. Heat that electrons carry, which is most of a good metal's, is left out, and so is their scattering of phonons. In our test, InAs, InSb and black phosphorus, whose calculated gaps are under 0.1 eV, came within 13% of their measured conductivities. Cu, TiC and θ-TaN came within 15% of the lattice's part in published calculations that have that scattering, but W was 4 times as high. Al was about 2 to 3.5 times as high as published even without it. TiN, HfN, TaC and NbC, which were checked for their high values, were 4 to 9 times as high as published lattice parts.", "The strongest bonds set the cubic forces' share, which says little of a loosely held atom.", "The carriers' medians are weighted by the heat that each mode carries, and that of the free path needn't be the product of the other two. These medians follow whichever modes still carry the heat, so more scattering can raise them.", "Branches are counted from the lowest at each wavevector.", "The phonons' mesh has 441 wavevectors, and a listed mode's share of the heat is that of all its equivalent wavevectors together. The modes nearest Γ also stand for the longer waves that the mesh misses, so their shares, and those of the lowest frequencies, depend on the mesh.", "Tunnelling between branches is in the conductivity, and is left out of the shares of the heat and of the medians. Tunnelling isn't calculated again for any figure in grains, with one isotope or without four-phonon scattering.", "The grains' walls are taken to scatter every phonon.", "The heat capacity and the diffusivity too are the vibrations' alone.", "The supercells' electrons are smeared by 0.2 eV, which weakens any anomaly that comes from the Fermi surface.", "Wavevectors q are in the reciprocal axes of the conventional cell."], "caution": "Some of these results are doubtful; see the notes after them.", "structure": {"cell": {"a": 5.653, "c": 31.166}, "sites": [["Zr", "9d", 0.3401, 0, 0], ["Zr", "9e", 0.3425, 0, 0.5], ["Zr", "18f", 0.0011, 0.6593, 0.0836], ["O", "6c", 0, 0, 0.2085], ["O", "6c", 0, 0, 0.3748]], "relaxed_in": "r²SCAN", "starting_structure": "a calculated one from the Materials Project"}, "values": {"conductivity_W_per_m_K": 5.6, "conductivity_by_axis_W_per_m_K": {"a": 5.2, "b": 5.2, "c": 6.2}, "isotopically_pure_conductivity_W_per_m_K": 5.8, "conductivity_in_100_nm_grains_W_per_m_K": 4.3, "lattice_thermal_diffusivity_mm2_per_s": 2.5, "isochoric_heat_capacity_MJ_per_m3_K": 2.23, "heat_carriers": {"median_free_path_nm": 21, "median_speed_km_per_s": 2.8, "median_lifetime_ps": 8.3, "percent_of_heat_capacity_that_carries_half_the_heat": 2.0}, "frequency_below_which_heat_is_carried_cm-1": {"50%": 82, "90%": 145}, "percent_of_heat_by_frequency_cm-1": {"0 to 40": 17, "40 to 60": 17, "60 to 80": 14, "80 to 100": 20, "100 to 120": 11, "120 to 140": 8, "140 to 160": 7, "160 to 180": 3, "over 180": 3}, "percent_of_heat_by_branch": {"1": 16, "2": 20, "3": 21, "4": 6, "5": 11, "6": 3, "7 to 48": 23}, "modes_that_carry_the_most_heat": [{"branch": 2, "at": "q = (1/7, 0, 0)", "equivalent_wavevectors": 6, "frequency_cm-1": 33, "speed_km_per_s": 3.3, "lifetime_ps": 29, "percent_of_heat": 2.7}, {"branch": 3, "at": "q = (1/7, 0, 0)", "equivalent_wavevectors": 6, "frequency_cm-1": 53, "speed_km_per_s": 5.1, "lifetime_ps": 12, "percent_of_heat": 2.6}, {"branch": 3, "at": "q = (0, 0, 1/3)", "equivalent_wavevectors": 2, "frequency_cm-1": 21, "speed_km_per_s": 5.9, "lifetime_ps": 91, "percent_of_heat": 2.4}, {"branch": 3, "at": "q = (0, 1/7, 1/3)", "equivalent_wavevectors": 6, "frequency_cm-1": 59, "speed_km_per_s": 5.3, "lifetime_ps": 12, "percent_of_heat": 2.4}, {"branch": 3, "at": "q = (1/7, 0, 1/3)", "equivalent_wavevectors": 6, "frequency_cm-1": 56, "speed_km_per_s": 5.0, "lifetime_ps": 12, "percent_of_heat": 2.1}, {"branch": 2, "at": "q = (1/7, 0, 1/3)", "equivalent_wavevectors": 6, "frequency_cm-1": 35, "speed_km_per_s": 3.4, "lifetime_ps": 24, "percent_of_heat": 2.0}, {"branch": 3, "at": "q = (1/7, 0, 2/3)", "equivalent_wavevectors": 6, "frequency_cm-1": 66, "speed_km_per_s": 5.1, "lifetime_ps": 11, "percent_of_heat": 1.6}, {"branch": 3, "at": "q = (0, 1/7, 2/3)", "equivalent_wavevectors": 6, "frequency_cm-1": 70, "speed_km_per_s": 5.2, "lifetime_ps": 10, "percent_of_heat": 1.5}], "heat_capacity_weighted_anharmonic_linewidth_percent_of_frequency": 1.4, "cubic_forces_at_classical_thermal_displacements_percent_of_harmonic": 20, "four_phonon_percent_of_heat_carrying_phonons_scattering": 6, "tunnelling_percent_of_conductivity": 5}, "ground_state": {"method": "r²SCAN", "program": "dft", "energy_above_hull_meV_per_atom": 0, "magnetic_order": "none"}, "notes_on_the_results": {"notes": ["Its phonons live so long that scattering by electrons, which is left out, may well dominate. So the conductivity may be several times too high, and fall too fast with temperature.", "The conductivity would be 7% higher without four-phonon scattering, and unchanged in the relaxation-time approximation.", "Our own correction for the longest sound waves, which phono3py's mesh samples poorly, gives 7% of the conductivity.", "A separate calculation of its harmonic spectrum, by frozen waves, found no imaginary mode at its own wavevectors."]}, "run_times": {"this_property": ["Drawing of randomly displaced supercells: 2 s on 4 vCPUs (Intel Xeon).", "r²SCAN single point, 90 runs: from 22 s (48 atoms, 20 k-points) to 2.5 min (80 atoms, 48 k-points) on 16 vCPUs (AMD EPYC), summing to 74 min.", "phono3py and FourPhonon, phonon Boltzmann transport with three-phonon scattering and randomly sampled four-phonon processes, after a fit of force constants to given forces (16 atoms, 441 three-phonon q-points): 3.2 min on 16 vCPUs (AMD EPYC).", "Together these used 21 vCPU-hours."]}}